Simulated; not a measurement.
{"formula": "C14H10", "space_group": "P2_1", "property": "Bader charges", "method": {"name": "r²SCAN+rVV10, with Bader's analysis of the density", "program": "our DFT code", "known_error": "In our tests on over 100 crystals, our DFT code's and VASP's mean charges of an element differed by 0.01 e in the median, and by about 0.3 e at most, in perchlorates, where our DFT code's match a calculation with all the electrons."}, "notes": ["A Bader charge is not an oxidation state: in a salt it's usually smaller, and in an alloy it also counts how the atoms share the space.", "Our own script averages the atoms' charges, and gives any maximum of the density on a bond between two like atoms of a non-metal or metalloid to those atoms.", "The remaining notes are on the crystal's structure and ground state.", "In a crystal of molecules, the gap in r²SCAN+rVV10 was typically 35 to 45% narrower than by G₀W₀ in our tests."], "structure": {"cell": {"a": 8.275, "b": 5.921, "c": 9.253, "beta": 96.74}, "sites": [["C", "2a", 0.0317, -0.009, 0.2318], ["C", "2a", 0.0714, 0.1604, 0.1362], ["C", "2a", 0.0906, 0, 0.3776], ["C", "2a", 0.1671, 0.3393, 0.189], ["C", "2a", 0.19, 0.1792, 0.4346], ["C", "2a", 0.2263, 0.3539, 0.3377], ["C", "2a", 0.2299, 0.0259, 0.6896], ["C", "2a", 0.2548, 0.1941, 0.5867], ["C", "2a", 0.2952, 0.0464, 0.8333], ["C", "2a", 0.322, 0.5425, 0.3916], ["C", "2a", 0.3484, 0.3869, 0.6353], ["C", "2a", 0.3795, 0.5594, 0.5346], ["C", "2a", 0.3871, 0.2374, 0.8806], ["C", "2a", 0.4126, 0.4048, 0.7826], ["H", "2a", 0.0267, 0.1505, 0.0214], ["H", "2a", 0.046, 0.3517, 0.8079], ["H", "2a", 0.0591, 0.8656, 0.4483], ["H", "2a", 0.1589, 0.8768, 0.6569], ["H", "2a", 0.199, 0.4726, 0.1169], ["H", "2a", 0.2733, 0.9147, 0.9102], ["H", "2a", 0.3477, 0.673, 0.3154], ["H", "2a", 0.4366, 0.2542, 0.9938], ["H", "2a", 0.451, 0.7044, 0.575], ["H", "2a", 0.4847, 0.553, 0.8161]], "relaxed_in": "r²SCAN+rVV10", "starting_structure": "a measured one from the Crystallography Open Database"}, "values": {"mean_charges_e": {"C": -0.04, "H": 0.05}, "mean_basin_volumes_Å3": {"C": 11.1, "H": 6.6}}, "ground_state": {"method": "r²SCAN+rVV10", "program": "our DFT code", "energy_above_hull_meV_per_atom": 138, "magnetic_order": "none"}, "notes_on_the_results": {"notes": ["The remaining notes are on the crystal's structure and ground state.", "Its volume ends 7% smaller than in the measured structure from which it began. The calculation leaves out thermal and zero-point expansion."]}, "run_times": {"this_property": ["Our DFT code, r²SCAN+rVV10 single point with Bader charges (48 atoms, 96 k-points): 27 s on 16 vCPUs (AMD EPYC)."]}}